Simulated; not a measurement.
{"material": "amorphous SiO₂/largely crystalline HfO₂ with an oxide layer of 75% Ba and 25% Rb", "family": "dipole layers between amorphous silica and largely crystalline hafnia", "design": {"dopant": "Ba", "codopant": "Rb", "share": 25}, "added_cations_1e14_per_cm2": {"Ba": 5.44, "Rb": 1.81}, "method": "Learned potentials made this structure. NEP89 quenched the two films, and PET-MAD relaxed them, and then, with every mass set to 25 u, melted the middle of the stack at 5000 K, held it at 3200 K for 4.5 ps, cooled it to 1400 K in 9 ps and then to 100 K, and relaxed it. r²SCAN at 500 eV (PAW, Γ point, dipole correction) then relaxed it for up to 12 steps, towards 0.12 eV/Å. Atoms tagged 0 stayed where the potentials put them, and those tagged 2 moved as one body. The undoped stacks' and crystalline oxides' values were calculated beforehand in the DFT code, with the same PAW files. A threshold shift is the vacuum step of a blank, which is the same stack with a layer of HfO₂, less this stack's.", "check_against_measurements": "This method missed its check: for six elements, differences between mean shifts were 0.32 V off, where 0.25 was allowed and predicting no change gives 0.44. That supports a large change's direction, and not its size. The other quantities are unchecked. No measured shift was compared for Ba. No measured shift was compared for Rb.", "limits": "There is no silicon channel, gate metal or fixed charge, and the layer was put at the interface by hand. The potentials have no explicit long-range electrostatics. PET-MAD's energies favour large dipoles more than r²SCAN's do, so it probably exaggerates differences between layers. The slab's free faces can set its gap. The melt's height is fixed by an assumed volume for each oxide, which the added thickness mostly repeats.", "note": "This is one small glass. Its step scatters from glass to glass by 0.6 to 1.2 V, depending on the layer, so only the mean of many is a prediction. A state's shares are as the DFT code divides it among the atoms, and another division would give other shares.", "zero_of_the_shifts": "The blank only adds HfO₂ to HfO₂, which should shift nothing, yet its vacuum step lies 0.26 ± 0.05 V from that of the stack with no layer, for an unknown cause. So the zero of these shifts is unsure by about that much, and those from the blank were mostly more negative than the measured ones.", "threshold_shift_of_all_cells_V": {"mean": -1.419, "standard_error": 0.091, "cells": 123, "mean_from_the_stack_with_no_layer": -1.155}, "r2SCAN": {"vacuum_step_hafnia_less_silica_eV": -1.006, "slab_gap_eV": 3.721, "highest_filled_state_shares": {"O": 0.94, "Si": 0.05, "Hf": 0.0, "Ba": 0.01, "Rb": 0.0}, "lowest_empty_state_shares": {"O": 0.4, "Si": 0.0, "Hf": 0.59, "Ba": 0.0, "Rb": 0.0}, "threshold_shift_V": -0.62, "largest_force_left_eV_per_angstrom": 0.107, "dopants": {"Ba": {"effective_coordination_number": 5.55, "oxygen_bond_angstrom": 2.739, "share_of_its_oxygens_on_Si": 0.67, "share_of_its_oxygens_on_Hf": 0.4}, "Rb": {"effective_coordination_number": 6.06, "oxygen_bond_angstrom": 2.875, "share_of_its_oxygens_on_Si": 0.5, "share_of_its_oxygens_on_Hf": 0.5}}, "Si_O_Si_bridges": 42, "oxygens_on_one_Si": 12, "O_O_bonds": 0}, "structure_from_the_learned_potentials": {"cell_angstrom": [10.5, 10.5, 30.0], "elements": "O Si O O O O O O O O O O O Si Si Si O O Si Si O O O O Si Si O Si Si O Si O Si O O O O Si O Si Si O O O Si O O O O O Si O O O O O O O Si O Si O Si O O Si Si Si Si O O O O Hf O O O Hf O O O Hf O O Hf O O Hf Hf O O Hf O O O O Hf O O O O Hf Hf O Hf O Hf Hf O Hf O O O Hf O O Hf O O Hf O O O Hf Hf O Hf O O O O Hf Hf O O Hf O O O O O Hf O O Ba Ba O Rb Rb O O Ba O O O Ba O Ba Ba", "tags": "100110001110111100110010000011100110110001111101011010011110000111001100121121222111221122211111122121222221211212221121221121112212211221112221111111111111111", "positions_angstrom": [[3.446, 0.818, 13.186], [8.002, 7.991, 6.232], [7.133, 3.147, 7.603], [7.788, 6.719, 9.771], [0.405, 2.399, 10.802], [8.863, 3.274, 5.695], [6.727, 7.056, 5.846], [1.797, 2.548, 8.682], [9.447, 5.526, 15.516], [2.38, 4.674, 16.083], [5.243, 5.652, 10.285], [3.029, 1.208, 6.768], [0.836, 4.806, 13.895], [3.948, 9.815, 12.681], [10.075, 1.676, 12.066], [2.568, 7.556, 14.365], [7.755, 9.486, 5.571], [6.931, 1.698, 5.346], [3.282, 1.743, 14.587], [2.384, 4.71, 14.489], [6.109, 5.636, 7.978], [7.339, 0.576, 7.707], [6.043, 3.036, 12.164], [2.779, 5.827, 8.584], [5.842, 5.8, 6.391], [6.678, 1.872, 8.474], [9.803, 2.257, 8.151], [6.895, 0.259, 6.148], [3.392, 9.208, 9.763], [0.91, 7.286, 14.503], [7.871, 5.224, 16.019], [10.271, 7.116, 8.363], [10.006, 3.238, 6.833], [3.206, 6.061, 13.99], [2.107, 1.188, 15.508], [5.298, 10.439, 6.15], [7.422, 4.27, 10.191], [7.233, 2.921, 11.139], [10.113, 4.796, 7.278], [2.876, 5.554, 6.984], [8.895, 7.682, 9.022], [6.952, 1.769, 10.014], [8.552, 2.268, 11.845], [1.756, 9.093, 10.032], [10.291, 6.068, 14.14], [2.843, 8.662, 13.164], [8.03, 8.326, 7.817], [5.422, 9.427, 13.13], [1.516, 6.285, 6.399], [10.376, 0.046, 11.679], [0.263, 9.72, 10.305], [4.183, 9.732, 8.316], [3.883, 10.11, 11.026], [0.881, 2.665, 6.183], [4.234, 6.1, 6.26], [9.509, 8.698, 10.127], [3.165, 8.039, 15.765], [2.861, 5.31, 11.119], [3.61, 6.112, 10.011], [3.01, 3.944, 6.791], [10.464, 6.344, 6.94], [6.355, 4.455, 5.576], [4.367, 0.51, 7.354], [10.389, 1.882, 13.582], [0.288, 0.322, 9.132], [6.662, 5.543, 9.504], [2.219, 2.569, 7.102], [7.271, 3.165, 5.99], [0.411, 1.908, 9.256], [3.912, 7.712, 9.979], [9.401, 7.14, 5.933], [5.075, 1.674, 8.256], [8.903, 8.678, 18.936], [9.195, 10.133, 24.226], [3.819, 7.69, 21.108], [6.835, 10.028, 20.845], [5.695, 8.67, 22.832], [9.693, 4.382, 20.38], [2.195, 0.892, 22.646], [2.196, 3.418, 22.834], [7.446, 0.926, 24.601], [7.875, 6.805, 19.122], [2.994, 3.28, 13.911], [6.709, 5.494, 14.964], [7.444, 7.551, 23.122], [3.943, 6.177, 24.593], [7.56, 10.025, 15.974], [5.66, 1.06, 20.411], [2.196, 10.135, 24.227], [3.946, 8.985, 24.653], [9.193, 0.887, 22.643], [5.607, 8.413, 20.309], [5.776, 6.407, 19.688], [9.678, 6.057, 19.333], [2.547, 7.62, 18.986], [1.17, 4.777, 20.044], [7.857, 10.166, 17.829], [3.945, 0.927, 24.597], [2.195, 8.668, 22.835], [4.206, 10.04, 20.042], [5.696, 6.144, 22.641], [2.304, 3.121, 20.364], [3.945, 2.302, 23.126], [9.195, 3.413, 22.837], [5.695, 4.886, 24.222], [7.442, 3.737, 24.652], [3.944, 7.553, 23.124], [0.18, 1.075, 19.082], [7.444, 8.985, 24.649], [2.301, 6.352, 20.473], [4.069, 2.245, 21.003], [0.446, 3.734, 24.652], [6.45, 1.175, 18.432], [5.696, 10.136, 24.226], [9.197, 8.664, 22.834], [0.442, 6.175, 24.602], [8.914, 9.578, 20.773], [0.837, 7.658, 21.027], [9.198, 6.136, 22.641], [2.153, 9.257, 20.231], [2.189, 6.141, 22.643], [3.946, 3.736, 24.652], [0.451, 2.53, 21.017], [7.438, 2.99, 18.543], [0.445, 7.548, 23.127], [7.695, 4.79, 20.013], [5.679, 4.568, 20.592], [0.37, 10.2, 20.706], [0.446, 8.984, 24.654], [7.444, 6.178, 24.593], [9.677, 0.691, 17.375], [2.195, 4.885, 24.225], [7.444, 2.3, 23.127], [7.828, 3.685, 16.67], [3.656, 4.784, 20.537], [0.446, 2.299, 23.126], [5.695, 3.419, 22.832], [7.56, 6.221, 17.27], [6.944, 2.586, 20.847], [8.728, 0.715, 19.702], [5.698, 0.893, 22.645], [9.195, 4.884, 24.226], [0.443, 0.924, 24.598], [1.642, 10.156, 18.577], [4.593, 5.917, 16.922], [0.231, 2.899, 16.048], [1.821, 2.314, 18.702], [0.478, 7.5, 17.311], [10.438, 9.933, 14.704], [7.57, 7.73, 21.024], [4.679, 1.652, 15.361], [6.731, 6.907, 12.9], [5.613, 3.796, 18.778], [9.216, 6.558, 13.108], [6.315, 8.687, 18.473], [3.807, 10.261, 17.071], [9.483, 3.127, 18.89], [6.745, 1.105, 14.119], [3.549, 2.947, 11.271]]}, "structure_after_r2SCAN": {"cell_angstrom": [10.5, 10.5, 30.0], "elements": "O Si O O O O O O O O O O O Si Si Si O O Si Si O O O O Si Si O Si Si O Si O Si O O O O Si O Si Si O O O Si O O O O O Si O O O O O O O Si O Si O Si O O Si Si Si Si O O O O Hf O O O Hf O O O Hf O O Hf O O Hf Hf O O Hf O O O O Hf O O O O Hf Hf O Hf O Hf Hf O Hf O O O Hf O O Hf O O Hf O O O Hf Hf O Hf O O O O Hf Hf O O Hf O O O O O Hf O O Ba Ba O Rb Rb O O Ba O O O Ba O Ba Ba", "tags": "100110001110111100110010000011100110110001111101011010011110000111001100121121222111221122211111122121222221211212221121221121112212211221112221111111111111111", "positions_angstrom": [[3.852, 1.033, 13.078], [8.002, 7.991, 6.232], [7.133, 3.147, 7.603], [7.772, 6.752, 9.789], [0.462, 2.413, 10.766], [8.863, 3.274, 5.695], [6.727, 7.056, 5.846], [1.797, 2.548, 8.682], [9.977, 5.794, 15.378], [2.918, 4.924, 15.945], [5.207, 5.61, 10.253], [3.029, 1.208, 6.768], [1.339, 5.035, 13.783], [4.373, 10.041, 12.583], [10.14, 1.73, 12.03], [3.105, 7.756, 14.286], [7.755, 9.486, 5.571], [6.931, 1.698, 5.346], [3.733, 1.973, 14.472], [2.895, 4.945, 14.352], [6.109, 5.636, 7.978], [7.339, 0.576, 7.707], [6.139, 3.093, 12.166], [2.779, 5.827, 8.584], [5.842, 5.8, 6.391], [6.678, 1.872, 8.474], [9.803, 2.257, 8.151], [6.895, 0.259, 6.148], [3.465, 9.248, 9.791], [1.456, 7.503, 14.429], [8.41, 5.496, 15.887], [10.271, 7.116, 8.363], [10.006, 3.238, 6.833], [3.731, 6.281, 13.842], [2.545, 1.425, 15.376], [5.298, 10.439, 6.15], [7.455, 4.304, 10.144], [7.284, 2.971, 11.108], [10.113, 4.796, 7.278], [2.876, 5.554, 6.984], [8.895, 7.682, 9.022], [6.953, 1.806, 10.011], [8.628, 2.321, 11.765], [1.834, 9.194, 10.131], [10.83, 6.324, 14.016], [3.324, 8.882, 13.116], [8.03, 8.326, 7.817], [5.883, 9.734, 12.974], [1.516, 6.285, 6.399], [10.39, 0.088, 11.68], [0.294, 9.733, 10.327], [4.183, 9.732, 8.316], [4.11, 10.196, 10.942], [0.881, 2.665, 6.183], [4.234, 6.1, 6.26], [9.537, 8.7, 10.127], [3.74, 8.221, 15.672], [2.827, 5.37, 11.138], [3.593, 6.139, 10.02], [3.01, 3.944, 6.791], [10.464, 6.344, 6.94], [6.355, 4.455, 5.576], [4.367, 0.51, 7.354], [10.468, 2.007, 13.531], [0.283, 0.304, 9.119], [6.642, 5.564, 9.511], [2.219, 2.569, 7.102], [7.271, 3.165, 5.99], [0.423, 1.891, 9.238], [3.927, 7.73, 9.964], [9.401, 7.14, 5.933], [5.075, 1.674, 8.256], [9.469, 8.968, 18.77], [9.767, 10.448, 24.062], [4.38, 7.998, 20.952], [7.396, 10.329, 20.68], [6.266, 8.984, 22.668], [10.262, 4.669, 20.253], [2.766, 1.207, 22.482], [2.767, 3.732, 22.67], [8.017, 1.241, 24.437], [8.445, 7.081, 18.987], [3.432, 3.486, 13.78], [7.249, 5.75, 14.827], [8.016, 7.866, 22.958], [4.515, 6.492, 24.429], [8.104, 10.184, 15.83], [6.213, 1.345, 20.24], [2.767, 10.449, 24.063], [4.518, 9.3, 24.489], [9.765, 1.202, 22.479], [6.169, 8.701, 20.155], [6.358, 6.693, 19.555], [10.245, 6.35, 19.213], [3.119, 7.93, 18.822], [1.727, 5.086, 19.943], [8.397, 10.423, 17.674], [4.517, 1.242, 24.433], [2.767, 8.982, 22.671], [4.759, 10.348, 19.891], [6.267, 6.458, 22.476], [2.874, 3.439, 20.204], [4.516, 2.617, 22.962], [9.766, 3.727, 22.673], [6.267, 5.201, 24.058], [8.014, 4.052, 24.488], [4.515, 7.868, 22.96], [0.734, 1.39, 18.925], [8.015, 9.3, 24.485], [2.868, 6.669, 20.309], [4.656, 2.587, 20.842], [1.018, 4.049, 24.488], [7.015, 1.452, 18.265], [6.268, 10.45, 24.062], [9.768, 8.979, 22.67], [1.014, 6.49, 24.438], [9.479, 9.887, 20.613], [1.402, 7.981, 20.868], [9.77, 6.451, 22.477], [2.705, 9.568, 20.061], [2.761, 6.456, 22.479], [4.517, 4.051, 24.488], [1.018, 2.829, 20.862], [8.04, 3.242, 18.426], [1.016, 7.862, 22.963], [8.269, 5.06, 19.876], [6.24, 4.838, 20.434], [0.929, 10.52, 20.545], [1.017, 9.298, 24.49], [8.016, 6.493, 24.429], [10.187, 1.015, 17.226], [2.766, 5.2, 24.061], [8.015, 2.614, 22.963], [8.396, 3.964, 16.543], [4.224, 5.105, 20.31], [1.017, 2.614, 22.962], [6.266, 3.734, 22.668], [8.12, 6.504, 17.131], [7.516, 2.858, 20.691], [9.282, 1.023, 19.546], [6.269, 1.208, 22.481], [9.767, 5.199, 24.062], [1.014, 1.239, 24.434], [2.186, 10.461, 18.411], [5.152, 6.137, 16.819], [0.698, 3.184, 15.903], [2.384, 2.628, 18.554], [1.032, 7.699, 17.187], [10.969, 10.138, 14.712], [8.145, 8.043, 20.866], [5.116, 1.894, 15.264], [7.33, 7.34, 12.87], [6.206, 4.059, 18.629], [9.792, 6.853, 12.968], [6.863, 8.976, 18.33], [4.35, 10.497, 16.942], [10.083, 3.433, 18.742], [7.238, 1.394, 14.119], [3.685, 3.026, 11.16]]}, "run_times": ["melt and quench of 2 cells with the learned potential PET-MAD, 64 runs (159 atoms): 1,761 to 6,635 s each on 4 vCPUs (AMD EPYC, Intel Xeon).", "r²SCAN relaxation, 123 runs (159 atoms): 126 to 4,817 s each on 16 vCPUs (AMD EPYC, Intel Xeon).", "HSE06 single point, 4 runs (159 atoms): 655 to 1,001 s each on 16 vCPUs (Intel Xeon)."]}